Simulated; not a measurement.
{"material": "amorphous SiO₂/largely crystalline HfO₂ with an oxide layer of 75% Li and 25% Sr", "family": "dipole layers between amorphous silica and largely crystalline hafnia", "design": {"dopant": "Sr", "codopant": "Li", "share": 75}, "added_cations_1e14_per_cm2": {"Li": 5.44, "Sr": 1.81}, "method": "Learned potentials made this structure. NEP89 quenched the two films, and PET-MAD relaxed them, and then, with every mass set to 25 u, melted the middle of the stack at 5000 K, held it at 3200 K for 4.5 ps, cooled it to 1400 K in 9 ps and then to 100 K, and relaxed it. r²SCAN at 500 eV (PAW, Γ point, dipole correction) then relaxed it for up to 12 steps, towards 0.12 eV/Å. Atoms tagged 0 stayed where the potentials put them, and those tagged 2 moved as one body. The undoped stacks' and crystalline oxides' values were calculated beforehand in the DFT code, with the same PAW files. A threshold shift is the vacuum step of a blank, which is the same stack with a layer of HfO₂, less this stack's.", "check_against_measurements": "This method missed its check: for six elements, differences between mean shifts were 0.32 V off, where 0.25 was allowed and predicting no change gives 0.44. That supports a large change's direction, and not its size. The other quantities are unchecked. No measured shift was compared for Li. Measured with Sr alone, in other stacks: the most negative of five caps of unknown dose (Kirsch et al., Applied Physics Letters, 2008), whose shifts were 0.25 to 0.6 V in size (Sivasubramani et al., VLSI Symposium 2007).", "limits": "There is no silicon channel, gate metal or fixed charge, and the layer was put at the interface by hand. The potentials have no explicit long-range electrostatics. PET-MAD's energies favour large dipoles more than r²SCAN's do, so it probably exaggerates differences between layers. The slab's free faces can set its gap. The melt's height is fixed by an assumed volume for each oxide, which the added thickness mostly repeats.", "note": "This is one small glass. Its step scatters from glass to glass by 0.6 to 1.2 V, depending on the layer, so only the mean of many is a prediction. A state's shares are as the DFT code divides it among the atoms, and another division would give other shares.", "zero_of_the_shifts": "The blank only adds HfO₂ to HfO₂, which should shift nothing, yet its vacuum step lies 0.26 ± 0.05 V from that of the stack with no layer, for an unknown cause. So the zero of these shifts is unsure by about that much, and those from the blank were mostly more negative than the measured ones.", "threshold_shift_of_all_cells_V": {"mean": -1.035, "standard_error": 0.076, "cells": 128, "mean_from_the_stack_with_no_layer": -0.77}, "r2SCAN": {"vacuum_step_hafnia_less_silica_eV": -1.006, "slab_gap_eV": 3.093, "highest_filled_state_shares": {"Si": 0.04, "O": 0.94, "Hf": 0.0, "Li": 0.02, "Sr": 0.0}, "lowest_empty_state_shares": {"Si": 0.01, "O": 0.4, "Hf": 0.59, "Li": 0.0, "Sr": 0.0}, "threshold_shift_V": -0.772, "largest_force_left_eV_per_angstrom": 0.049, "dopants": {"Li": {"effective_coordination_number": 2.84, "oxygen_bond_angstrom": 1.95, "share_of_its_oxygens_on_Si": 0.82, "share_of_its_oxygens_on_Hf": 0.24}, "Sr": {"effective_coordination_number": 5.49, "oxygen_bond_angstrom": 2.505, "share_of_its_oxygens_on_Si": 0.45, "share_of_its_oxygens_on_Hf": 0.64}}, "Si_O_Si_bridges": 42, "oxygens_on_one_Si": 12, "O_O_bonds": 0}, "structure_from_the_learned_potentials": {"cell_angstrom": [10.5, 10.5, 28.0], "elements": "Si O O Si O O O O O O O O O O Si O O O O Si O Si O Si O O O Si O O Si O Si Si O O O O O Si O O Si Si Si Si Si O O O O O O Si Si O O O Si Si Si Si O O O O O O Si Si O O O O O Hf O O Hf Hf O O O Hf Hf O Hf O Hf O O Hf O O O O O O O O O O Hf Hf O Hf O Hf Hf Hf O O Hf O O O O O O O O Hf O O O O O O Hf O O Hf O Hf Hf O Hf O Hf Hf Hf O O O Li Li O O O Sr O Li Sr Li O Li Li", "tags": "0110000011001011011111110101001001100110111010111110011011000011000001101222211212122212221112222212212111211111211122111211212112221111222121221111111111111", "positions_angstrom": [[5.218, 5.362, 8.172], [9.64, 7.973, 12.262], [8.09, 3.823, 9.403], [4.324, 3.213, 6.283], [1.137, 1.319, 6.099], [6.629, 0.207, 6.302], [0.399, 10.289, 8.253], [4.559, 6.758, 7.613], [3.26, 4.909, 10.465], [0.065, 1.611, 14.816], [2.836, 3.386, 5.642], [2.194, 7.564, 6.829], [0.88, 8.654, 10.382], [7.838, 1.337, 8.419], [4.651, 5.399, 11.004], [10.498, 10.455, 12.473], [4.456, 1.588, 6.412], [9.162, 9.36, 10.114], [6.302, 8.522, 12.687], [0.236, 2.503, 10.747], [5.672, 5.61, 9.704], [4.688, 9.536, 9.49], [5.505, 4.452, 12.019], [3.221, 2.514, 13.588], [0.028, 6.51, 5.681], [0.141, 4.016, 10.015], [10.154, 7.907, 7.834], [2.012, 7.451, 15.154], [5.563, 3.87, 5.407], [4.366, 4.037, 7.706], [0.479, 1.372, 13.274], [4.326, 9.26, 6.461], [7.028, 4.199, 6.109], [9.392, 4.764, 9.286], [5.417, 6.979, 16.776], [3.38, 8.829, 8.825], [7.637, 2.713, 6.317], [4.534, 6.926, 11.68], [4.318, 2.209, 12.393], [1.472, 2.885, 6.378], [0.577, 5.688, 12.181], [5.877, 8.433, 9.913], [5.302, 8.389, 11.514], [0.607, 7.782, 6.511], [9.578, 6.342, 11.931], [0.201, 0.11, 6.632], [10.201, 9.249, 11.43], [2.188, 6.217, 14.116], [0.015, 2.639, 12.392], [1.646, 1.833, 10.566], [4.31, 9.727, 11.092], [1.792, 2.91, 7.969], [9.182, 0.542, 6.32], [1.246, 5.004, 13.572], [7.896, 2.237, 9.777], [9.522, 5.233, 7.73], [6.573, 2.224, 10.758], [6.774, 2.477, 13.438], [10.381, 8.952, 9.066], [7.81, 1.194, 6.817], [5.103, 0.162, 6.854], [3.623, 8.076, 7.4], [9.165, 6.11, 10.307], [9.32, 1.762, 10.385], [5.194, 0.178, 8.461], [0.514, 9.245, 5.797], [6.644, 5.122, 7.404], [0.252, 3.848, 5.905], [9.777, 5.136, 6.143], [5.904, 2.811, 12.197], [8.532, 5.856, 12.99], [8.309, 4.967, 5.421], [9.79, 1.894, 17.634], [5.46, 8.272, 20.768], [5.462, 5.553, 20.584], [1.964, 6.807, 22.165], [1.963, 5.554, 20.584], [2.15, 1.23, 13.384], [8.956, 5.494, 18.448], [5.458, 1.552, 22.157], [9.173, 6.889, 16.84], [3.709, 0.259, 22.522], [3.712, 9.584, 18.905], [7.21, 9.389, 21.054], [0.211, 4.144, 21.071], [1.958, 3.027, 20.775], [3.836, 8.242, 17.218], [7.207, 2.699, 22.591], [8.957, 1.552, 22.16], [8.96, 3.03, 20.778], [9.09, 4.333, 16.67], [3.499, 3.16, 17.107], [7.074, 1.409, 17.855], [7.209, 7.953, 22.587], [1.954, 0.303, 20.57], [8.964, 5.558, 20.59], [8.957, 0.305, 20.571], [1.962, 8.274, 20.767], [0.301, 7.003, 18.709], [0.208, 2.698, 22.593], [5.459, 0.301, 20.57], [5.519, 9.508, 16.933], [3.71, 4.142, 21.064], [2.113, 0.398, 18.44], [0.208, 4.418, 18.946], [5.515, 5.565, 18.385], [3.712, 7.955, 22.586], [1.888, 5.676, 18.476], [8.809, 0.433, 18.422], [8.684, 5.808, 15.081], [7.249, 6.811, 18.475], [3.549, 4.284, 18.92], [5.461, 6.805, 22.166], [7.198, 9.551, 18.966], [7.244, 4.394, 18.96], [1.799, 1.772, 16.988], [7.207, 0.257, 22.526], [3.714, 5.51, 22.538], [1.842, 4.324, 16.842], [2.01, 9.557, 16.985], [0.085, 4.622, 14.617], [3.711, 9.39, 21.05], [3.962, 1.546, 18.251], [3.456, 8.182, 15.118], [7.211, 5.51, 22.544], [0.6, 8.221, 15.111], [8.961, 8.276, 20.776], [0.244, 9.875, 18.846], [0.212, 3.087, 16.377], [5.461, 3.026, 20.772], [0.218, 5.511, 22.547], [1.957, 1.552, 22.158], [1.992, 6.979, 16.756], [5.577, 0.312, 18.472], [7.237, 8.168, 17.006], [7.562, 7.642, 15.09], [0.212, 9.392, 21.052], [0.206, 0.257, 22.527], [8.963, 6.809, 22.172], [0.171, 8.358, 17.228], [7.21, 4.144, 21.069], [3.712, 6.799, 18.629], [3.708, 2.699, 22.587], [0.215, 7.955, 22.586], [2.988, 0.891, 11.439], [7.934, 8.374, 13.458], [3.796, 2.589, 15.081], [5.204, 4.163, 16.967], [7.013, 5.011, 15.071], [5.4, 6.578, 14.303], [2.341, 3.853, 13.25], [1.768, 5.858, 10.678], [6.924, 2.828, 15.792], [7.203, 6.984, 9.72], [8.931, 9.497, 16.988], [1.686, 0.416, 15.552], [2.534, 3.28, 9.493]]}, "structure_after_r2SCAN": {"cell_angstrom": [10.5, 10.5, 28.0], "elements": "Si O O Si O O O O O O O O O O Si O O O O Si O Si O Si O O O Si O O Si O Si Si O O O O O Si O O Si Si Si Si Si O O O O O O Si Si O O O Si Si Si Si O O O O O O Si Si O O O O O Hf O O Hf Hf O O O Hf Hf O Hf O Hf O O Hf O O O O O O O O O O Hf Hf O Hf O Hf Hf Hf O O Hf O O O O O O O O Hf O O O O O O Hf O O Hf O Hf Hf O Hf O Hf Hf Hf O O O Li Li O O O Sr O Li Sr Li O Li Li", "tags": "0110000011001011011111110101001001100110111010111110011011000011000001101222211212122212221112222212212111211111211122111211212112221111222121221111111111111", "positions_angstrom": [[5.218, 5.362, 8.172], [9.697, 7.809, 12.229], [8.092, 3.787, 9.399], [4.324, 3.213, 6.283], [1.137, 1.319, 6.099], [6.629, 0.207, 6.302], [0.399, 10.289, 8.253], [4.559, 6.758, 7.613], [3.324, 4.683, 10.389], [0.112, 1.443, 14.772], [2.836, 3.386, 5.642], [2.194, 7.564, 6.829], [0.898, 8.692, 10.365], [7.838, 1.337, 8.419], [4.653, 5.274, 10.97], [10.408, 10.323, 12.472], [4.456, 1.588, 6.412], [9.126, 9.245, 10.109], [6.378, 8.327, 12.576], [0.238, 2.374, 10.692], [5.693, 5.552, 9.702], [4.716, 9.498, 9.476], [5.485, 4.326, 12.017], [3.215, 2.263, 13.451], [0.028, 6.51, 5.681], [0.136, 3.9, 9.973], [10.154, 7.907, 7.834], [2.112, 7.161, 15.01], [5.563, 3.87, 5.407], [4.366, 4.037, 7.706], [0.468, 1.218, 13.22], [4.326, 9.26, 6.461], [7.028, 4.199, 6.109], [9.402, 4.7, 9.258], [5.501, 6.589, 16.639], [3.38, 8.829, 8.825], [7.637, 2.713, 6.317], [4.518, 6.81, 11.618], [4.303, 2.025, 12.245], [1.472, 2.885, 6.378], [0.641, 5.501, 12.099], [5.883, 8.362, 9.845], [5.311, 8.26, 11.456], [0.607, 7.782, 6.511], [9.661, 6.192, 11.872], [0.201, 0.11, 6.632], [10.181, 9.123, 11.418], [2.332, 5.938, 13.978], [0.038, 2.501, 12.34], [1.634, 1.688, 10.478], [4.344, 9.63, 11.087], [1.792, 2.91, 7.969], [9.182, 0.542, 6.32], [1.308, 4.784, 13.472], [7.887, 2.205, 9.772], [9.522, 5.233, 7.73], [6.541, 2.164, 10.687], [6.732, 2.249, 13.353], [10.381, 8.952, 9.066], [7.81, 1.194, 6.817], [5.103, 0.162, 6.854], [3.623, 8.076, 7.4], [9.241, 6.045, 10.252], [9.294, 1.685, 10.373], [5.194, 0.178, 8.461], [0.514, 9.245, 5.797], [6.644, 5.122, 7.404], [0.252, 3.848, 5.905], [9.777, 5.136, 6.143], [5.866, 2.668, 12.137], [8.592, 5.62, 12.858], [8.309, 4.967, 5.421], [9.849, 1.504, 17.545], [5.541, 7.806, 20.594], [5.542, 5.087, 20.409], [2.044, 6.342, 21.991], [2.043, 5.088, 20.409], [2.131, 0.996, 13.24], [9.014, 5.104, 18.292], [5.539, 1.086, 21.982], [9.217, 6.54, 16.722], [3.789, -0.207, 22.347], [3.791, 9.157, 18.74], [7.29, 8.924, 20.88], [0.291, 3.679, 20.897], [2.038, 2.561, 20.6], [3.935, 7.855, 17.068], [7.288, 2.234, 22.417], [9.038, 1.086, 21.985], [9.041, 2.565, 20.604], [9.114, 3.985, 16.527], [3.593, 2.767, 16.958], [7.158, 0.983, 17.708], [7.29, 7.488, 22.413], [2.034, -0.162, 20.396], [9.045, 5.093, 20.415], [9.038, -0.161, 20.396], [2.043, 7.808, 20.593], [0.387, 6.573, 18.542], [0.289, 2.233, 22.418], [5.539, -0.164, 20.395], [5.603, 9.118, 16.762], [3.791, 3.676, 20.889], [2.198, -0.003, 18.288], [0.298, 3.944, 18.684], [5.598, 5.145, 18.223], [3.792, 7.49, 22.412], [1.996, 5.297, 18.307], [8.89, 0.017, 18.266], [8.746, 5.512, 14.934], [7.316, 6.392, 18.346], [3.642, 3.856, 18.761], [5.542, 6.34, 21.992], [7.279, 9.105, 18.786], [7.325, 3.962, 18.789], [1.848, 1.456, 16.944], [7.288, -0.208, 22.352], [3.794, 5.045, 22.364], [1.996, 4.009, 16.663], [2.076, 9.232, 16.8], [0.161, 4.443, 14.535], [3.792, 8.925, 20.876], [4.058, 1.111, 18.05], [3.551, 7.898, 14.987], [7.292, 5.045, 22.37], [0.664, 7.86, 14.962], [9.042, 7.811, 20.602], [0.325, 9.43, 18.685], [0.286, 2.823, 16.424], [5.541, 2.56, 20.598], [0.299, 5.046, 22.372], [2.038, 1.086, 21.984], [2.088, 6.654, 16.605], [5.66, -0.1, 18.306], [7.31, 7.788, 16.897], [7.635, 7.337, 14.955], [0.293, 8.927, 20.878], [0.286, -0.208, 22.353], [9.044, 6.343, 21.998], [0.244, 7.972, 17.076], [7.291, 3.679, 20.894], [3.793, 6.385, 18.476], [3.789, 2.234, 22.413], [0.296, 7.489, 22.411], [2.89, 0.628, 11.367], [7.97, 8.274, 13.439], [3.786, 2.244, 14.937], [5.304, 3.75, 16.809], [7.087, 4.701, 14.935], [5.506, 6.291, 14.144], [2.354, 3.603, 13.12], [1.614, 5.095, 10.461], [7.085, 2.501, 15.686], [7.293, 6.986, 9.684], [9.016, 9.125, 16.81], [1.722, 0.17, 15.452], [2.751, 2.97, 9.409]]}, "run_times": ["melt and quench of 2 cells with the learned potential PET-MAD, 64 runs (157 atoms): 3,216 to 5,076 s each on 4 vCPUs (AMD EPYC).", "r²SCAN relaxation, 128 runs (157 atoms): 80 to 782 s each on 16 vCPUs (AMD EPYC, Intel Xeon).", "HSE06 single point, 4 runs (157 atoms): 375 to 654 s each on 16 vCPUs (AMD EPYC)."]}